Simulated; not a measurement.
{"formula": "CsKAuH3", "space_group": "P6_3/mmc", "property": "effective masses", "method": {"name": "r²SCAN without spin–orbit coupling or phonons, as the bare bands' conductivity masses, averaged over each edge's carriers at 300 K", "program": "The DFT code and BoltzTraP2 26.3.1", "known_error": "In our tests against HSE06 with spin–orbit coupling, r²SCAN's mean masses were 8% off for the electrons of 12 semiconductors and 13% off for the holes of nine, which were mostly too light."}, "notes": ["A carrier's mass is the harmonic mean over directions.", "The distance to the next band is the least at one k-point, among the states within 0.1 eV of the edge.", "Spin–orbit coupling on its heavy atoms can change the masses markedly.", "Coordinates of k are in the reciprocal axes of the conventional cell.", "The remaining notes are on the crystal's structure and ground state.", "The gap in r²SCAN is typically 20 to 30% too narrow, by our tests."], "caution": "Some of these results are doubtful; see the notes after them.", "values": {"electron_mass_mₑ": 0.7, "electron_masses_by_direction_mₑ": {"in the ab plane": 1.6, "along c": 0.33}, "electron_density_of_states_mass_mₑ": 1.4, "effective_density_of_conduction_states_at_300_K_per_cm3": 4.3e+19, "conduction_bottom_at": "near k = (0, 0, 0.39)", "distance_to_the_next_conduction_band_eV": 0.18, "hole_mass_mₑ": 2.8, "hole_masses_by_direction_mₑ": {"in the ab plane": 3.8, "along c": 1.8}, "hole_density_of_states_mass_mₑ": 3.5, "effective_density_of_valence_states_at_300_K_per_cm3": 1.6e+20, "valence_top_at": "K", "distance_to_the_next_valence_band_eV": 0.06}, "structure": {"cell": {"a": 6.621, "c": 7.14}, "sites": [["Cs", "2c", "1/3", "2/3", 0.25], ["K", "2a", 0, 0, 0], ["Au", "2d", "1/3", "2/3", 0.75], ["H", "6h", 0.8174, 0.6348, 0.25]], "relaxed_in": "r²SCAN", "starting_structure": "a calculated one from the Alexandria database"}, "ground_state": {"method": "r²SCAN", "program": "dft", "energy_above_hull_meV_per_atom": 45, "magnetic_order": "none"}, "notes_on_the_results": {"notes": ["A check of the slopes at some points suggests that the interpolation makes the electrons about 8% too light."]}, "run_times": {"this_property": ["r²SCAN single point with band energies, 2 runs (12 atoms, 4×4×4 k-mesh): 8 s (bands at 1 k-point) and 14 s (bands at 32 k-points) on 4 vCPUs (Intel Xeon).", "r²SCAN single point with band energies, 5 runs (12 atoms, 4×4×4 k-mesh): from 5 s (bands at 238 k-points) to 19 s (bands at 320 k-points) on 16 vCPUs, summing to 68 s.", "BoltzTraP2, band interpolation and Boltzmann transport (12 atoms, 6 bands, 645 irreducible k-points): 20 s on 4 vCPUs (AMD EPYC).", "Together these used 21 vCPU-minutes."]}}